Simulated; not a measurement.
{"formula": "LaYAlGe", "space_group": "Amm2", "property": "electric field gradients and quadrupole couplings", "method": {"name": "r²SCAN", "program": "dft", "known_error": "In our tests on 74 crystals, none a known magnet or with a U, 83 quadrupole couplings lay typically 10% from the measured ones, but small ones can be far off, and in four salts with nearly degenerate d orbitals Fe's Mössbauer splittings were mostly 1.6 to 3 times too large."}, "notes": ["The gradients are for atoms at rest. Vzz is the tensor's principal value of largest size. A coupling is the size of eQVzz/h, for the isotope's tabulated quadrupole moment Q (Stone, IAEA, INDC(NDS)-0833, 2021).", "The gradients are those of the magnetic state, whose order, uneven filling of the orbitals or slight distortion can give a site a gradient or an asymmetry that the structure's symmetry forbids. Where it makes a site's atoms differ, the largest is given. An NQR line leaves out the hyperfine field of that order, which would split it."], "caution": "Some of these results are doubtful; see the notes after them.", "values": {"sites": {"La": {"Vzz_1e21_V_per_m2": 2.4, "asymmetry": 0.17, "isotope": "139La", "quadrupole_coupling_size_MHz": 11.9, "highest_NQR_line_MHz": 2.55}, "Y": {"Vzz_1e21_V_per_m2": -2.31, "asymmetry": 0.71}, "Al": {"Vzz_1e21_V_per_m2": 1.57, "asymmetry": 0.98, "isotope": "27Al", "quadrupole_coupling_size_MHz": 5.58, "highest_NQR_line_MHz": 1.48}, "Ge": {"Vzz_1e21_V_per_m2": 2.89, "asymmetry": 0.75, "isotope": "73Ge", "quadrupole_coupling_size_MHz": 13.7, "highest_NQR_line_MHz": 2.17}}}, "structure": {"cell": {"a": 4.103, "b": 4.487, "c": 11.313}, "sites": [["La", "2a", 0, 0, 0], ["Y", "2b", 0.5, 0, 0.2817], ["Al", "2b", 0.5, 0, 0.5783], ["Ge", "2a", 0, 0, 0.7199]], "relaxed_in": "r²SCAN", "starting_structure": "a calculated one from the Alexandria database"}, "ground_state": {"method": "r²SCAN", "program": "dft", "energy_above_hull_meV_per_atom": 60, "magnetic_order": "ferromagnetic", "kind_of_order_is_decided_in_this_method": false}, "notes_on_the_results": {"notes": ["By Löwdin's projections, Al's p orbital along the axis of Vzz holds 0.63 electrons, and the two across it 0.84 each on average. These counts move charge from anions to cations, so they compare only between sites with like neighbours, and to about 0.03 electron. In our tests such counts followed large changes of a gradient, but not always those of about 10%.", "At La, Y and Ge, a coarser mesh of k-points may change the gradient by up to a quarter, or by 0.04 × 10²¹ V/m² where it is small.", "Where the asymmetry is near 1, Vzz's sign and axis say little.", "The remaining notes are on the crystal's structure and ground state.", "The magnetic order is undecided, since a rougher run with opposed spins, which are slight within the atomic spheres, ended near or below parallel spins and wasn't followed up. DFT often gives a metal weak moments that the real one lacks, so this one's may not be real."]}, "run_times": {"this_property": ["r²SCAN single point with electric field gradients, 2 runs (4 atoms, spin-polarised): 1.7 min (3,960 k-points) and 3.9 min (10,240 k-points) on 16 vCPUs (AMD EPYC).", "r²SCAN single point (4 atoms, 2,048 k-points, spin-polarised): 74 s on 16 vCPUs (AMD EPYC).", "Together these used 1.8 vCPU-hours."]}}